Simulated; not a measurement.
{"formula": "Na3PaO4", "space_group": "Cmmm", "property": "effective masses", "method": {"name": "r²SCAN without spin–orbit coupling or phonons, as the bare bands' conductivity masses, averaged over each edge's carriers at 300 K", "program": "The DFT code and BoltzTraP2 26.3.1"}, "notes": ["A carrier's mass is the harmonic mean over directions.", "The distance to the next band is the least at one k-point, among the states within 0.1 eV of the edge.", "Values are capped at 50 mₑ. A heavier mass is only rough, and the interpolation's noise can make it far too light.", "In reality an actinide's 5f bands are much changed by spin–orbit coupling and by correlation, which are left out, so the figures for any edge that is made of them are only a rough guide.", "Coordinates of k are in the reciprocal axes of the conventional cell.", "The remaining notes are on the crystal's structure and ground state.", "Few compounds of Pa have been made, so a missing competing phase is likelier than usual.", "Where empty 5f levels set the gap, that in r²SCAN can be far narrower than a hybrid functional's, and we haven't tested it against measurement.", "With spin–orbit coupling a gap in r²SCAN is usually too narrow, so it needn't be nearer the real one than the gap without."], "caution": "Some of these results are doubtful; see the notes after them.", "values": {"electron_mass_mₑ": 8.5, "electron_masses_by_direction_mₑ": {"along c": 3.1, "along a": "over 50", "along b": "over 50"}, "electron_density_of_states_mass_mₑ": 11, "effective_density_of_conduction_states_at_300_K_per_cm3": 9.8e+20, "conduction_bottom_at": "zone-boundary point k = (0, 1, 0)", "distance_to_the_next_conduction_band_eV": 0.4, "hole_mass_mₑ": 2.8, "hole_masses_by_direction_mₑ": {"along b": 1.5, "along c": 4.4, "along a": 5.1}, "hole_density_of_states_mass_mₑ": 3.1, "effective_density_of_valence_states_at_300_K_per_cm3": 1.4e+20, "valence_top_at": "zone-boundary point k = (0, 1, 0)", "distance_to_the_next_valence_band_eV": 0.67}, "structure": {"cell": {"a": 6.787, "b": 9.257, "c": 3.532}, "sites": [["Na", "2a", 0, 0, 0], ["Na", "4f", 0.25, 0.25, 0.5], ["Pa", "2b", 0.5, 0, 0], ["O", "4h", 0.2861, 0, 0.5], ["O", "4i", 0, 0.2786, 0]], "relaxed_in": "r²SCAN", "starting_structure": "a calculated one from the Alexandria database"}, "ground_state": {"method": "r²SCAN", "program": "dft", "energy_above_hull_meV_per_atom": 21, "magnetic_order": "none"}, "notes_on_the_results": {"notes": ["Electrons, whose edge lies at the zone-boundary point k = (0, 1, 0): 3.07 mₑ along c, 67 along a and 67 along b, with a harmonic mean of 8.45. Their density-of-states mass, with all bands and valleys, is 11.5 mₑ. At the edge's own wavevector, the next band lies 0.45 eV higher. Among the states within 0.1 eV of the edge, that vertical distance falls to about 0.40 eV.", "The remaining notes are on the crystal's structure and ground state.", "The crystal lies 21 meV per atom above another structure of this formula, one built by analogy with a form of Na₃NpO₄, in space group Fmmm."], "on_the_method": {"known_error": "We have no test on bands as narrow as its electrons', whose masses depend strongly on the functional, and whose real carriers often hop as small polarons."}}, "run_times": {"this_property": ["r²SCAN single point with band energies, 3 runs (8 atoms, 80 k-points): from 10 s (bands at 66 k-points) to 18 s (bands at 88 k-points) on 4 vCPUs (Intel Xeon), summing to 44 s.", "r²SCAN single point with band energies, 2 runs (8 atoms, 80 k-points, bands at 320 k-points): 10 to 20 s each on 16 vCPUs (Intel Xeon).", "BoltzTraP2, band interpolation and Boltzmann transport (8 atoms, 4 bands, 375 irreducible k-points): 7 s on 4 vCPUs (AMD EPYC).", "Together these used 11 vCPU-minutes."]}}